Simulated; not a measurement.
{"property": "adsorption energy", "adsorbate": "ZrCl4", "adsorbate_name": "zirconium tetrachloride", "adsorbate_formula": "Cl4Zr", "surface": "bare WC(0001), ending in W", "series": ["Adsorption of the compounds MCl4 on bare WC(0001), ending in W, changing the central atom M", "Adsorption of ZrCl4 on the bare close-packed faces of TiN, TaN and WC, changing the compound"], "definition": "The energy of the slab with one adsorbate, less those of the relaxed clean slab and the free adsorbate, so that a negative one means binding. It has no zero-point, thermal or spin–orbit term.", "method": "Plane-wave PAW DFT, with a dipole correction and Gaussian smearing of 0.2 eV, extrapolated to none. r²SCAN+rVV10 relaxed the slabs at a cutoff of 570 eV with a shifted 2×2 mesh, and their energies are single points with a Γ-centred 3×3 mesh. rev-vdW-DF2 and vdW-DF2 each relaxed the lowest structure and its references again, with no search of its own (so a looser form may be lower in it) and with the slab scaled to its own lattice, at 510 eV (570 for vdW-DF2). The free adsorbate is in a box, at Γ with 0.01 eV of smearing. The DFT code's cutoffs are the middle of a smooth edge, and its single points have its search for lower electronic states. The slab's runs have no spin.", "slab": "The slab was cut from the bulk crystal, with 7 atomic layers, and W outermost on both sides. The lowest 3 are held at the bulk's places. Its cell has 48 W and 36 C, and one adsorbate on one side, which is 1.14 per nm².", "search": "The learned potential PET-MAD with D3 and another learned potential proposed poses from 208 starts and 48 further moves. DFT took a few steps in 12 trials, and went on to relax 3. The search was for the whole molecule, and didn't look for its reactions, whose products may lie much lower. Starts were put in contact, so a barrier may lie between the gas and a structure here.", "known_errors": "Against 5 measured energies of small molecules on RuO₂, IrO₂ and TiN, r²SCAN+rVV10 failed our check. It missed them by 0.47 eV on average (41% of their mean), mostly binding too strongly. The other methods' errors in the energies were 31% in rev-vdW-DF2, 17% in vdW-DF2 and 36% in RPBE. None of those adsorbates had Cl or Zr. Against the RPA on its own structures, on Cu, Ru, Mo and TiN, r²SCAN+rVV10 bound molecules more strongly by 0.42 eV on average (44%, in 38 cases), and atoms and radicals by 0.45 eV (12%, in 17). rev-vdW-DF2 did so by 21% and 13%. In 70 random cases, two searches that were at least as thorough as this one differed by over 0.05 eV in five (by up to 1.2 eV, or about 50%), and in a sixth only one of them found a minimum with the molecule whole. So a lower structure is missed in a few per cent or more. In 25 cases, 1.3 to 2 times the area moved the energy by 0.02 eV on average (1%), and 0.19 at most. On ten metallic faces two more held layers moved CO's and O's energies by 0.06 eV on average (2%), and by 0.13 at most.", "doubts": ["Some of these results are doubtful; see the notes after them."], "adsorption_energy_eV": {"r²SCAN+rVV10": -2.77, "rev-vdW-DF2": null, "vdW-DF2": -1.38}, "why_null": {"rev-vdW-DF2": "It didn't keep this form in that functional. It is split into Cl3Zr (bonded to the surface's W) and Cl (bonded to the surface's W). Within the adsorbate 1 Zr–Cl bond opened."}, "agreement": "The 2 functionals agree on the sign. They span 1.39 eV, or 50% of r²SCAN+rVV10's value.", "lower_product_from_another_start": {"about": "So in r²SCAN+rVV10 the whole adsorbate is at best metastable. The barrier to this wasn't calculated and may be high, and other products may lie lower.", "binding": "It is split into Cl2Zr (bonded to the surface's W) and 2 × Cl (bonded to the surface's W). Within the adsorbate 2 Zr–Cl bonds opened.", "energy_from_the_same_zero_eV": {"r²SCAN+rVV10": -3.49, "rev-vdW-DF2": -3.22, "vdW-DF2": -1.53}}, "in_r²SCAN+rVV10": {"geometry": {"about": "A bond here is a distance within 0.4 Å of the sum of two covalent radii, or 0.3 Å with H.", "binding": "Its Zr is bonded to 2 W of the surface; 1 of its Cl is bonded to 3 W of the surface; 2 of its Cl are each bonded to 1 W of the surface.", "bonds_to_the_surface": {"adsorbate Zr (which had bonds to 4 Cl) to surface W (which had 3 C among its neighbours)": {"ang": [2.83, 3.06], "bond_index_ICOBI": [0.61, 0.36]}, "adsorbate Cl (which had bonds to 1 Zr) to surface W (which had 3 C among its neighbours)": {"ang": [2.56, 2.56, 2.6, 2.63, 2.66], "bond_index_ICOBI": [0.32, 0.3, 0.26, 0.32, 0.28]}}, "height_of_its_lowest_Cl_over_the_outermost_W_ang": 1.94, "its_most_changed_bonds_free_and_adsorbed_ang": {"Zr–Cl": [[2.323, 2.826], [2.323, 2.436], [2.323, 2.402], [2.324, 2.371]]}, "largest_move_in_the_slab_but_for_H_ang": {"W": 0.1}, "shortest_distance_to_its_periodic_images_ang": 5.45}, "parts_of_the_energy_eV": {"straining_the_slab": 0.21, "straining_the_adsorbate": 2.44, "between_its_periodic_images_without_the_slab": -0.03, "joining_the_two_in_those_shapes": -5.39}, "rVV10's_term_within_the_whole_eV": -0.78, "bader_charges_e": {"net_on_the_adsorbate's_atoms": -0.77, "at_its_closest_bonds_before_and_after": {"adsorbate Zr (which had bonds to 4 Cl)": [2.35, 1.9], "adsorbate Cl (which had bonds to 1 Zr)": [-0.59, -0.71], "surface W (which had 3 C among its neighbours)": [0.72, 0.62]}}, "dipole_of_the_free_adsorbate_debye": 0.01, "work_function_clean_and_covered_eV": [5.17, 4.82], "d_band_centre_of_the_clean_site_from_the_fermi_level_eV": {"W": 0.42}, "vibrations": {"about": "Harmonic and unscaled. The slab is fixed but for atoms bonded to the adsorbate (unless 6.5 or more times as heavy as their partner), so some modes are partly the slab's. The zero-point change is with all of it fixed. The adsorbed list has only modes with over 12% of their kinetic energy on the adsorbate. Modes against the surface are rough, and those under 100 cm⁻¹ aren't listed.", "free_per_cm": [425, 423, 422, 373, 105, 104, 104], "adsorbed_per_cm": [376, 330, 310, 257, 224, 202, 201, 195, 186, 180, 178, 174, 170, 166, 165, 160, 153, 144, 141, 126], "change_of_zero_point_energy_on_adsorption_eV": 0.02}, "other_relaxed_structures": [{"binding": "Its Zr is bonded to 2 W of the surface; 3 of its Cl are each bonded to 1 W of the surface.", "closest_bonds": ["adsorbate Zr (which had bonds to 4 Cl) to surface W (which had 3 C among its neighbours), 2.75 Å", "adsorbate Zr (which had bonds to 4 Cl) to surface W (which had 3 C among its neighbours), 3.22 Å"], "energy_from_the_same_zero_eV": -2.64}], "structure": {"about": "In Å, from the slab's nearest atom, with z along the outward normal.", "cell_ang": [[10.071, 0.0, 0.0], [-5.035, 8.721, 0.0], [0.0, 0.0, 29.0]], "adsorbate": ["Zr 3.47 0.61 2.53", "Cl 2.35 -1.54 2.70", "Cl 5.74 -0.15 2.61", "Cl 0.84 1.45 1.94", "Cl 3.50 2.45 4.03"], "nearest_atoms_of_the_slab": ["W 0.00 0.00 0.00", "W 0.04 2.94 0.01", "W 2.57 1.48 -0.01", "W 2.58 -1.49 0.08", "W 5.11 -0.03 0.04", "W 7.62 -1.44 -0.04", "W 7.57 1.46 -0.02", "C -0.81 1.46 -1.35", "C 1.73 -0.02 -1.33", "C 1.70 2.94 -1.37", "W 5.07 2.94 0.00", "W 0.05 -2.90 -0.02", "W 5.10 -2.94 -0.02"]}}, "as_the_other_functionals_relaxed_it": {"vdW-DF2": {"lattice_longer_by_percent": 2.4, "bond_from_its_Zr_to_W_ang": 2.9}}, "orbital_levels_from_the_vacuum_eV": {"about": "An empty level within 1.2 eV of the vacuum is left out.", "r²SCAN+rVV10": {"free_adsorbate": {"highest_filled": -8.67, "lowest_empty": -3.37}}}, "notes_on_the_results": {"doubts": ["It counts as whole, but has 1 Zr–Cl bond stretched by over 18%, and so has gone part of the way to a reaction."]}, "runs_below": "They are those on the slab with its adsorbate, and any that ran out of memory. The references' had like inputs, and are left out with their warnings. The first steps were stopped after six on purpose, which the DFT code can call a failure.", "run_times": ["relaxations with a learned potential, and not DFT (89 atoms): 13 s on one shared H100.", "search for poses with the learned potential PET-MAD-S 1.6.0 and D3 (89 atoms): 681 s on 16 vCPUs (AMD EPYC).", "r²SCAN+rVV10 first steps from several poses in the DFT code, 4 runs (89 atoms): 346 to 984 s each on 8 vCPUs (AMD EPYC, Intel Xeon).", "r²SCAN+rVV10 relaxation (89 atoms): 188 s on 8 vCPUs (AMD EPYC).", "r²SCAN+rVV10 forces at displaced structures, for vibrations, in the DFT code (89 atoms): 4,102 s on 8 vCPUs (Intel Xeon).", "r²SCAN+rVV10 single point, 3 runs (89 atoms): 451 to 826 s each on 8 vCPUs (Intel Xeon).", "rev-vdW-DF2 relaxation, 2 runs (89 atoms): 215 to 280 s each on 8 vCPUs (AMD EPYC, Intel Xeon).", "rev-vdW-DF2 single point, 2 runs (89 atoms): 76 to 191 s each on 8 vCPUs (AMD EPYC, Intel Xeon).", "vdW-DF2 relaxation, 2 runs (89 atoms): 198 to 345 s each on 8 vCPUs (Intel Xeon).", "vdW-DF2 single point, 2 runs (89 atoms): 90 to 134 s each on 8 vCPUs (AMD EPYC, Intel Xeon)."]}